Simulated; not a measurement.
{"formula": "NpZrS4", "space_group": "C2/m", "property": "orbital make-up of the electronic states", "method": {"name": "r²SCAN+rVV10, with Löwdin's projections of the states", "program": "our DFT code", "known_error": "In our tests on 61 crystals, our DFT code and VASP agreed within 0.05 eV on a centre and 1 point on a share nine times in ten, but another choice of orbitals often changes a share by 10 to 60% of itself, and typically moves a centre by 0.1 eV, or by 0.3 for an early metal's d and 0.7 for a metal's p."}, "notes": ["Our DFT code projects the states on free atoms' orbitals, made orthogonal by Löwdin's method, and our own script averages over energy, so counts and shares are approximate.", "A shell's centre is the mean energy of the middle 80% of its filled states, over all its element's atoms, and its marks are the means around their 10% and 90% points. Its count includes its share of the bonds, so a formally empty shell has one too.", "In reality the 5f states of Np are much changed by spin–orbit coupling and by correlation, which are left out, so their figures are only a rough guide.", "The shares of the highest filled and the lowest empty state are means over any states that are degenerate with them. Those within 0.3 eV can differ, since a flatter band nearby can outweigh that state.", "The rest of the states lies in shells that aren't named, such as most elements' outer s, or in no orbital, as between the atoms. Most metals' empty p shells aren't projected on, so their neighbours' counts and shares take in part of that weight.", "The d shell of Np is wide enough to take in part of the neighbours' states, so its weight in the filled states can be too high.", "The remaining notes are on the crystal's structure and ground state.", "A partly filled 5f shell has several states in r²SCAN, and a calculation can end in one that is up to 0.1 eV per atom above the lowest, with another gap and another ranking of the magnetic orders.", "The ground state's moments on neptunium are the spins alone, without the orbital moments that spin–orbit coupling brings. The real moments on neptunium, and their order, may be quite different, or they may vanish.", "r²SCAN puts the filled 5f levels of neptunium too high and the empty ones too low, so the real gap may be much wider than r²SCAN's.", "r²SCAN+rVV10 can choose the wrong magnetic order, or give one to a crystal that really has none."], "values": {"filled_shells": {"Np 6d": {"electrons_per_atom": 2.3, "centre_eV": null, "lower_mark_eV": null, "upper_mark_eV": -1.5}, "Np 5f": {"electrons_per_atom": 3.9, "centre_eV": -0.6, "lower_mark_eV": -2.0, "upper_mark_eV": -0.1}, "Zr 4d": {"electrons_per_atom": 2.5, "centre_eV": null, "lower_mark_eV": null, "upper_mark_eV": -1.4}, "S 3p": {"electrons_per_atom": 4.5, "centre_eV": -2.14, "lower_mark_eV": -3.5, "upper_mark_eV": -0.8}}, "shares_within_0.3_eV_of_the_valence_band_top_percent": {"Np 5f": 73, "S 3p": 23, "Zr 4d": 2, "Np 6d": 1, "the rest": 1}, "shares_within_0.3_eV_of_the_conduction_band_bottom_percent": {"Np 5f": 74, "Zr 4d": 14, "S 3p": 7, "Np 6d": 2, "the rest": 3}, "shares_of_the_highest_filled_state_percent": {"Np 5f": 57, "S 3p": 40, "Np 6d": 2, "the rest": 1}, "shares_of_the_lowest_empty_state_percent": {"Np 5f": 61, "Zr 4d": 30, "S 3p": 5, "the rest": 4}}, "structure": {"cell": {"a": 11.887, "b": 3.858, "c": 6.707, "beta": 101.37}, "sites": [["Np", "2a", 0, 0, 0], ["Zr", "2d", 0, 0.5, 0.5], ["S", "4i", 0.1187, 0, 0.3848], ["S", "4i", 0.3786, 0, 0.1404]], "relaxed_in": "r²SCAN+rVV10", "starting_structure": "a calculated one from the Alexandria database"}, "ground_state": {"method": "r²SCAN+rVV10", "program": "our DFT code", "energy_above_hull_meV_per_atom": 109, "magnetic_order": "antiferromagnetic"}, "notes_on_the_results": {"notes": ["Part of Np 6d lies far down, among the s bands, which pull its lower mark down to −12.0 eV, and can pull its centre too, which comes out at −4.25 eV, so neither is given as a value.", "Part of Zr 4d lies far down, among the s bands, which pull its lower mark down to −9.4 eV, and can pull its centre too, which comes out at −3.14 eV, so neither is given as a value.", "Energies are from the valence-band top, and states are counted down to −12 eV, or −17 for Np 6d, Zr 4d and S 3p. A shell may have gaps between its marks, so its centre is a mean and needn't be a level. Weight in a distant band can pull a mark far out, and the centre too."]}, "run_times": {"this_property": ["Our DFT code, r²SCAN+rVV10 single point with density of states (12 atoms, 80 k-points, 720-point k-mesh for the density of states, spin-polarised): 1.9 min on 16 vCPUs (AMD EPYC)."]}}